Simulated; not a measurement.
{"formula": "Sr5Bi2O2", "space_group": "P4/mmm", "property": "phonon spectrum", "method": {"name": "harmonic phonons by finite displacements in r²SCAN+rVV10", "program": "The DFT code for the forces and phonopy 4.13 for the interpolation, with our own scripts for the force constants and sums", "known_error": "In our tests of r²SCAN on insulators without moments, the highest optical frequency at Γ, without any longitudinal shift, was typically 1.3% from the measured one (91 crystals) and the entropy at 298 K 1.2% (62), with nine in ten within about 6 and 4%, but one soft polar mode was 30% too low."}, "notes": ["The force constants are from frozen waves at 6 distinct wavevectors, on a superlattice that is at least 10 Å across.", "The LO–TO splitting is from Born charges and ε∞ found by perturbation theory with r²SCAN.", "The sums over the modes are given whether or not the crystal survives to each temperature, and leave out anharmonicity and thermal expansion.", "An instability between the calculated wavevectors could be missed, as could a weak one to a uniform strain.", "The Debye temperature is that of a Debye spectrum with the same mean frequency, and can lie far from the usual one, which rests on the sound waves.", "The dispersion's lines are in the reciprocal axes of the conventional cell, and run from Γ up to the wave that doubles the primitive cell. A point with * is interpolated, which is least sure for the lowest branches, and can make a real mode imaginary. At ζ = 0 the longitudinal modes have their shift for that direction.", "The vibrations are calculated without spin–orbit coupling, which can shift them with such heavy atoms.", "The remaining notes are on the crystal's structure and ground state.", "The ground state's two gaps alone don't show whether spin–orbit coupling has inverted the bands.", "Without spin–orbit coupling, the gap in r²SCAN+rVV10 of a compound of Pb, Bi or Po can be far wider than the real one, as it is in PbTe and Bi₂Te₃.", "With spin–orbit coupling a gap in r²SCAN+rVV10 is usually too narrow, unless the bands are inverted, so it needn't be nearer the real one than the gap without."], "structure": {"cell": {"a": 5.063, "c": 10.015}, "sites": [["Sr", "1a", 0, 0, 0], ["Sr", "4i", 0, 0.5, 0.2794], ["Bi", "1c", 0.5, 0.5, 0], ["Bi", "1d", 0.5, 0.5, 0.5], ["O", "2g", 0, 0, 0.2404]], "relaxed_in": "r²SCAN+rVV10", "starting_structure": "a calculated one from the Alexandria database"}, "values": {"has_imaginary_modes": false, "highest_frequency_cm-1": 398, "optical_frequencies_at_gamma_cm-1": [55, 55, 67, 72, 72, 75, 86, 86, 90, 105, 105, 110, 134, 149, 149, 154, 154, 171, 214, 214, 223, 223, 333, 398], "frequencies_at_zone_boundary_cm-1": {"Z": [34, 34, 35, 35, 54, 66, 74, 74, 75, 90, 93, 93, 98, 100, 100, 146, 151, 151, 152, 152, 181, 214, 214, 223, 223, 372, 395], "R": [45, 47, 57, 58, 63, 73, 79, 86, 88, 102, 110, 115, 123, 124, 127, 129, 131, 132, 139, 144, 179, 222, 223, 318, 323, 326, 365], "M": [45, 45, 56, 60, 62, 67, 67, 76, 79, 82, 91, 91, 91, 91, 127, 127, 130, 165, 178, 194, 194, 301, 301, 316, 316, 320, 369], "A": [52, 52, 57, 60, 61, 61, 62, 75, 75, 76, 80, 85, 114, 114, 119, 119, 134, 167, 171, 188, 196, 305, 305, 311, 311, 326, 366], "X": [53, 57, 60, 63, 63, 68, 73, 74, 80, 103, 112, 112, 123, 125, 126, 131, 132, 132, 144, 144, 178, 221, 223, 302, 328, 351, 364]}, "dispersion_cm-1": {"(ζ, 0, 0)": {"ζ = 0": [0, 0, 0, 55, 56, 67, 72, 72, 75, 86, 90, 99, 105, 105, 110, 134, 149, 149, 154, 154, 171, 213, 223, 223, 296, 333, 398], "ζ = 1/4*": [34, 41, 50, 59, 61, 63, 76, 83, 85, 88, 88, 107, 110, 116, 118, 137, 141, 142, 147, 152, 175, 218, 222, 267, 324, 330, 381], "ζ = 1/2": [53, 57, 60, 63, 63, 68, 73, 74, 80, 103, 112, 112, 123, 125, 126, 131, 132, 132, 144, 144, 178, 221, 223, 302, 328, 351, 364]}, "(ζ, ζ, 0)": {"ζ = 0": [0, 0, 0, 55, 56, 67, 72, 72, 75, 86, 90, 99, 105, 105, 110, 134, 149, 149, 154, 154, 171, 213, 223, 223, 296, 333, 398], "ζ = 1/4*": [28, 46, 60, 63, 63, 68, 73, 78, 84, 84, 88, 96, 117, 118, 126, 131, 134, 143, 150, 170, 180, 266, 267, 273, 307, 327, 374], "ζ = 1/2": [45, 45, 56, 60, 62, 67, 67, 76, 79, 82, 91, 91, 91, 91, 127, 127, 130, 165, 178, 194, 194, 301, 301, 316, 316, 320, 369]}, "(0, 0, ζ)": {"ζ = 0": [0, 0, 0, 55, 55, 72, 72, 75, 76, 86, 86, 90, 105, 105, 120, 134, 149, 149, 154, 154, 180, 213, 213, 223, 223, 364, 398], "ζ = 1/4*": [18, 18, 32, 48, 48, 73, 73, 74, 75, 89, 89, 90, 103, 103, 107, 142, 150, 150, 153, 153, 181, 214, 214, 223, 223, 367, 397], "ζ = 1/2": [34, 34, 35, 35, 54, 66, 74, 74, 75, 90, 93, 93, 98, 100, 100, 146, 151, 151, 152, 152, 181, 214, 214, 223, 223, 372, 395]}}, "density_of_states": {"bin_width_cm-1": 20, "percent_of_modes": [0, 2, 12, 15, 12, 10, 11, 7, 4, 2, 0, 3, 2, 2, 3, 3, 4, 1, 3, 1]}, "mean_frequency_cm-1": 145, "mean_frequency_by_element_cm-1": {"Sr": 116, "Bi": 70, "O": 291}, "debye_temperature_of_the_mean_frequency_K": 277, "widest_gap_cm-1": 17, "branch_groups": [{"branches": 21, "range_cm-1": [0, 196], "kinetic_energy_percent": {"Sr": 70, "Bi": 29}}, {"branches": 6, "range_cm-1": [213, 398], "kinetic_energy_percent": {"O": 95}}], "zero_point_energy_meV_per_atom": 26.9, "vibrational_free_energy_meV_per_atom": {"50 K": 26, "100 K": 20, "200 K": -5, "298 K": -41, "600 K": -194, "1000 K": -456}, "vibrational_entropy_J_per_K_mol_atoms": {"50 K": 6.4, "100 K": 16.3, "200 K": 30.3, "298 K": 39.5, "600 K": 56.4, "1000 K": 69.0}, "isochoric_heat_capacity_J_per_K_mol_atoms": {"50 K": 10.6, "100 K": 17.6, "200 K": 22.3, "298 K": 23.6, "600 K": 24.6, "1000 K": 24.8}, "isochoric_specific_heat_at_298_K_J_per_g_K": 0.239, "mean_on_site_force_constant_N_per_m": {"Sr": 80, "Bi": 70, "O": 84}, "rms_displacement_along_one_axis_at_298_K_Å": {"Sr": 0.107, "Bi": 0.102, "O": 0.098}, "rms_displacement_along_one_axis_at_0_K_Å": {"Sr": 0.045, "Bi": 0.036, "O": 0.063}, "rms_displacement_by_axis_at_298_K_Å": {"Sr": {"c": 0.113, "perpendicular to c": 0.104}, "Bi": {"c": 0.099, "perpendicular to c": 0.103}, "O": {"c": 0.092, "perpendicular to c": 0.101}}}, "ground_state": {"method": "r²SCAN+rVV10", "program": "dft", "energy_above_hull_meV_per_atom": 61, "magnetic_order": "none"}, "notes_on_the_results": {"notes": ["The optical frequencies at Γ are without the shift of the longitudinal modes, which takes none above the highest.", "The zone's boundary is listed only where a wave doubles the cell. The softest mode there has 55% of its kinetic energy on Bi and 42% on Sr, and moves the atoms mostly perpendicular to c. Bi moves furthest."]}, "run_times": {"this_property": ["r²SCAN+rVV10 single point (9 atoms, 256 k-points): 19 s on 4 vCPUs (AMD EPYC).", "r²SCAN+rVV10 single point, 30 runs: from 18 s (9 atoms, 256 k-points) to 78 s (18 atoms, 128 k-points) on 16 vCPUs (AMD EPYC), summing to 18 min.", "r²SCAN DFPT permittivity and Born charges with their ground state (9 atoms, 100 k-points, 405-point k-mesh for the density and further k-points of its own for the field's response): 69 s on 16 vCPUs (AMD EPYC).", "phonopy, phonon spectrum and thermal properties from given force constants (9 atoms): 2 s on 4 vCPUs (Intel Xeon).", "phonopy, phonon density of states from given force constants (9 atoms): 1 s on 4 vCPUs (Intel Xeon).", "phonopy, phonon dispersion from given force constants (9 atoms): 2 s on 4 vCPUs (Intel Xeon).", "Together these used 5.0 vCPU-hours."]}}